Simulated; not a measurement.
{"property": "XPS core-level shifts at a defect", "host": "germanium", "formula": "Ge", "space_group": "Fd-3m", "defect": "As on a site of Ge next to As on a site of Ge", "symbol": "As_Ge–As_Ge(0)", "charge": 0, "series": ["Core-level shifts of As in germanium", "Core-level shifts of the host's atoms around a guest on a site of Ge next to As on a site of Ge in germanium"], "method": "Every value is calculated by DFT, and not measured, in the plane-wave PAW program VASP 6.6.1. The cell has 216 sites, on the measured lattice (at 298 K, doi:10.1107/S0021889875010965), with one mean-value k-point, a cutoff of 410 eV, a finer grid for the density than usual and the PAW files As_GW and Ge_GW. The Ge that gets a hole has Ge_d_GW instead, whose d shell is in the valence, both with the hole and without, but not in the relaxation or the table of atoms. The start is the lowest state of this charge in an earlier search of many sites, shapes and spins, in r²SCAN and HSE06. Its relaxation is in the meta-GGA r²SCAN, as a closed shell. That state's bonds, charges and core levels are used to choose at most three atoms, within 5.5 Å of the defect. On that structure, r²SCAN, the screened hybrid HSE06 and the GGA PBEsol give each one's binding energy as the difference of two total energies (ΔSCF), without and with a whole core hole. Its electron leaves the cell, the valence electrons relax, and the atoms and the other core electrons are held. The hole has no spin, and there is no spin–orbit coupling. Such an energy holds a constant of the PAW file, so only its shift is given, from a reference in the same supercell. Our own code aligns each cell with the perfect one by its far atoms' core levels, and takes out the potential of a charged defect's images, as Kumagai and Oba's point charges (Phys. Rev. B 89, 195205) in the crystal's calculated static permittivity. Bader charges are from critic2, with the smooth valence density summed in the whole density's basins, so they can differ from all-electron ones. The warm-ups start from neutral atoms' density, which in a charged cell draws a harmless warning from VASP's mixer (BRMIX).", "definitions": "A positive shift is to a higher binding energy. It's that between two peaks of one sample, with one Fermi level, in the limit of few defects. A defect that moves the Fermi level also moves all the peaks together, which isn't counted. A charged defect's own potential is counted, with no screening by free carriers or by a nearby defect of the other sign. The initial-state part is from the Kohn–Sham core level in the ground state, and the screening part is the rest, which is negative where the electrons screen the hole better than at the reference. The final state is the one that an SCF with a closed shell reached, and there are no satellites, widths or intensities. Few atoms lie beside a dilute defect, so a shift doesn't show that its peak could be seen. A small v is a vacancy.", "lab_check": "This method missed its lab check, whose mark was a mean miss of 25%. On 36 shifts of a host's atom with one or two known bonds changed, r²SCAN's mean miss was 0.63 eV, or 56% of the measured shifts' mean size (59% in HSE06 and 52% in PBEsol). Of the 34 that were measured at 0.3 eV or more, it gave 33 the right sign and 1 almost no shift, but it gave the smaller shift of Si–H in silicon the wrong sign. All are lines of O, C, Si, Ge or As, so no metal's line was checked, and none was measured at a lone defect in a bulk crystal. They are of the same bond at a surface, at an interface or in a film, where its strain, screening and charge differ. Our shift was too large in 13 of the 14 where our defect was charged (mostly O–H), and too small in 15 of the 22 where it was neutral. On 6 shifts between two forms of a guest, mostly in heavily doped or implanted samples, r²SCAN's mean miss was 2.55 eV (89%), with every sign right. Most of that miss is from two shifts in SiO₂ between forms of opposite charge, which it made about 2.5 times too large.", "known_error": "In our tests in r²SCAN, a cell about twice as large moved 35 shifts at 16 charged defects by a mean 0.02 eV (1.5% of their mean size) and at most 0.08, and 12 shifts at 6 neutral ones by a mean 0.04 eV (6%) and at most 0.15, at a deep defect in silicon. A cutoff of 600 eV with harder PAW files for the light elements moved 20 shifts by a mean 0.01 eV (0.7%). Like atoms' core levels in the perfect cells differ by up to 0.04 eV, and mostly by under 0.01, so a shift of under 0.1 eV means little. Searching 61 defects again, with three times the random moves, found a lower state at 7 of their 183 stable charges (4%).", "notes": ["With one k-point, atoms that should be alike beside a deep defect in silicon can differ in their places and shifts, and the most shifted of them is the one given. This host's narrow gap probably gives it the same error.", "This PAW file for As freezes the shallow 3d shell that holds the hole, which can put its shifts off, above all beside O or F. "], "lines": [{"line": "As 3d", "atom": "As1", "which": "the defect's own As", "neighbours_in_r²SCAN": "3 Ge at 2.42 Å", "Bader_charge_in_r²SCAN_e": -0.4, "against": "the line of As_Ge(+1) in the same crystal", "note": "With the hole in the reference the lowest empty level lies only 0.17 eV in PBEsol above the highest filled one, at this k-point. So some charge may have fallen towards that hole, or another final state may lie close by, and this shift is less sure.", "shift_eV": {"r²SCAN": -1.24, "HSE06": -1.26, "PBEsol": -1.07}, "agreement_between_methods": "The three methods agree on the sign. They span 0.19 eV, or 16% of their mean size.", "parts_in_r²SCAN_eV": {"initial_state": -1.16, "screening": -0.08}, "alignment_and_images_included_in_r²SCAN_eV": -0.14, "reference_sites_in_r²SCAN": [{"neighbours": "4 Ge at 2.49 to 2.50 Å", "Bader_charge_e": -0.42}]}, {"line": "As 3d", "atom": "As2", "which": "the defect's own As", "neighbours_in_r²SCAN": "3 Ge at 2.47 Å", "Bader_charge_in_r²SCAN_e": -0.33, "against": "the line of As_Ge(+1) in the same crystal", "note": "With the hole in the reference the lowest empty level lies only 0.17 eV in PBEsol above the highest filled one, at this k-point. So some charge may have fallen towards that hole, or another final state may lie close by, and this shift is less sure.", "shift_eV": {"r²SCAN": -0.98, "HSE06": -0.98, "PBEsol": -0.88}, "agreement_between_methods": "The three methods agree on the sign. They span 0.10 eV, or 11% of their mean size.", "parts_in_r²SCAN_eV": {"initial_state": -1.05, "screening": 0.07}, "alignment_and_images_included_in_r²SCAN_eV": -0.14, "reference_sites_in_r²SCAN": [{"neighbours": "4 Ge at 2.49 to 2.50 Å", "Bader_charge_e": -0.42}]}, {"line": "Ge 2p", "atom": "Ge8", "which": "the Ge whose bonds the defect changes most, or one of several such, which is on or near a site of its own, 2.5 Å from the nearest part of the defect", "neighbours_in_r²SCAN": "3 Ge at 2.44 to 2.46 Å and 1 As at 2.47 Å", "Bader_charge_in_r²SCAN_e": 0.1, "against": "the line of Ge in the perfect crystal", "shift_eV": {"r²SCAN": 0.13, "HSE06": 0.14, "PBEsol": 0.11}, "agreement_between_methods": "The three methods agree on the sign. They span 0.03 eV, or 24% of their mean size.", "parts_in_r²SCAN_eV": {"initial_state": 0.12, "screening": 0.01}, "alignment_and_images_included_in_r²SCAN_eV": 0.01, "reference_sites_in_r²SCAN": [{"neighbours": "4 Ge at 2.45 Å", "Bader_charge_e": 0.0}]}], "structure_in_r²SCAN": {"shape": "One As lies between the sites, with 3 Ge at 2.42 Å. One As lies on a 4-fold site of Ge, with 3 Ge at 2.47 Å. A 4-fold site of Ge is empty, 1.18 Å from the As and 2.27 Å from the As. Those two atoms are 3.45 Å apart.", "largest_force_eV_per_Å": 0.02, "triplet_above_the_closed_shell_at_this_structure_and_k_point_eV": 0.72, "nearest_and_most_shifted_atoms": {"columns": "atom, x, y and z (Å from the defect's middle), Bader charge (e), and initial-state shift (eV; As 3d and Ge 2p) from its own site in the perfect crystal, or for one of the defect's own atoms from its reference. The initial-state shifts of Ge are rough here, with the d shell frozen, which has moved them by up to 0.6 eV, or more than their size", "rows": ["As1 -0.892 -0.892 0.892 -0.40 -1.16", "As2 1.101 1.101 -1.101 -0.33 -1.05", "Ge3 -1.681 -1.681 -1.258 +0.10 +0.05", "Ge4 -1.681 1.258 1.681 +0.10 +0.05", "Ge5 1.258 -1.682 1.682 +0.10 +0.05", "Ge6 2.615 -0.135 -2.615 +0.10 +0.17", "Ge7 -0.135 2.616 -2.616 +0.10 +0.17", "Ge8 2.615 2.616 0.135 +0.10 +0.17", "Ge9 -3.088 -3.089 0.186 +0.03 -0.11", "Ge10 -3.088 -0.186 3.089 +0.03 -0.11", "Ge11 -0.186 -3.089 3.089 +0.03 -0.11", "Ge12 -4.442 -1.627 1.627 +0.01 -0.01", "Ge13 -1.626 -4.443 1.627 +0.01 -0.01", "Ge14 -1.626 -1.627 4.443 +0.01 -0.01", "Ge15 -1.589 4.025 -1.220 +0.00 +0.04", "Ge16 1.219 4.025 1.589 +0.00 +0.04"]}, "references": {"As_Ge(+1)": "One As lies on a 4-fold site of Ge, with 4 Ge at 2.49 to 2.50 Å."}, "primitive_cell_Å": ["0.0000 2.8289 -2.8289", "-2.8285 -2.8288 0.0000", "0.0000 2.8289 2.8289"], "supercell_matrix": [[3, 6, 3], [3, 0, 3], [3, 0, -3]], "nearest_image_Å": 17}, "run_times": ["r²SCAN relaxation in VASP, with core levels and a triplet's single point, 2 runs (216 atoms): 1,222 to 1,334 s each on 16 vCPUs (AMD EPYC).", "r²SCAN relaxation of the perfect cell in VASP, with core levels (216 atoms): 403 s on 16 vCPUs (AMD EPYC).", "r²SCAN single point in VASP, and its Bader charges in critic2, 3 runs (216 atoms): 648 to 897 s each on 16 vCPUs (AMD EPYC, Intel Xeon).", "r²SCAN single points without a core hole and with each, in VASP, from a semilocal warm-up, 4 runs (216 atoms): 556 to 1,318 s each on 16 vCPUs (AMD EPYC).", "HSE06 single point without a core hole, in VASP, from a semilocal warm-up, 5 runs (216 atoms): 1,335 to 2,584 s each on 16 vCPUs (AMD EPYC, Intel Xeon).", "HSE06 single point with a core hole, in VASP, from a semilocal warm-up, 5 runs (216 atoms): 1,995 to 2,780 s each on 16 vCPUs (AMD EPYC).", "PBEsol single points without a core hole and with each, in VASP, from a semilocal warm-up, 4 runs (216 atoms): 379 to 710 s each on 16 vCPUs (AMD EPYC).", "PBEsol single point without a core hole, in VASP, from a semilocal warm-up (216 atoms): 180 s on 16 vCPUs (AMD EPYC)."]}